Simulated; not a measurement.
{"formula": "Y4PSeS2", "space_group": "P2/m", "property": "electric field gradients and quadrupole couplings", "method": {"name": "r²SCAN", "program": "dft", "known_error": "In our tests on 74 crystals, 83 quadrupole couplings of various elements lay typically 10% from the measured ones, and within 25% four times in five, though small ones can be far off."}, "notes": ["The gradients are for atoms at rest. Vzz is the tensor's principal value of largest size. A coupling is the size of eQVzz/h, for the isotope's tabulated quadrupole moment Q (Stone, IAEA, INDC(NDS)-0833, 2021). A site's number counts its element's sites in the structure's order."], "caution": "Some of these results are doubtful; see the notes after them.", "structure": {"cell": {"a": 6.858, "b": 3.973, "c": 6.937, "beta": 109.38}, "sites": [["Y", "2m", 0.258, 0, 0.768], ["Y", "2n", 0.2477, 0.5, 0.2358], ["P", "1a", 0, 0, 0], ["Se", "1f", 0, 0.5, 0.5], ["S", "1e", 0.5, 0.5, 0], ["S", "1g", 0.5, 0, 0.5]], "relaxed_in": "r²SCAN", "starting_structure": "a calculated one from the Alexandria database"}, "values": {"sites": {"Y1": {"Vzz_1e21_V_per_m2": -2.24, "asymmetry": 0.09}, "Y2": {"Vzz_1e21_V_per_m2": 2.24, "asymmetry": 0.35}, "P": {"Vzz_1e21_V_per_m2": -0.32, "asymmetry": 0.42}, "Se": {"Vzz_1e21_V_per_m2": 1.45, "asymmetry": 0.58}, "S1": {"Vzz_1e21_V_per_m2": -0.77, "asymmetry": 0.45, "Vzz_axis": "along a", "isotope": "33S", "quadrupole_coupling_size_MHz": 1.29, "highest_NQR_line_MHz": 0.667}, "S2": {"Vzz_1e21_V_per_m2": -0.78, "asymmetry": 0.44, "Vzz_axis": "at 50° to its shortest bond (to Y)", "isotope": "33S", "quadrupole_coupling_size_MHz": 1.3, "highest_NQR_line_MHz": 0.672}}}, "ground_state": {"method": "r²SCAN", "program": "dft", "energy_above_hull_meV_per_atom": 11, "magnetic_order": "none"}, "notes_on_the_results": {"notes": ["At S2, a coarser mesh of k-points changes the gradient by 5%.", "By Löwdin's projections, S1's p orbital along the axis of Vzz holds 1.57 electrons, and the two across it 1.57 each on average; S2's p orbital along the axis of Vzz holds 1.61 electrons, and the two across it 1.60 each on average. These counts move charge from anions to cations, so they compare only between sites with like neighbours, and to about 0.03 electron. In our tests an imbalance of under 0.2 electron followed the gradient poorly.", "At Y1, Y2, P and Se, a coarser mesh of k-points may change the gradient by up to a quarter, or by 0.04 × 10²¹ V/m² where it is small."]}, "run_times": {"this_property": ["r²SCAN single point with electric field gradients, 2 runs (8 atoms): 16 s (1,008 k-points) and 23 s (2,304 k-points) on 16 vCPUs (AMD EPYC).", "r²SCAN single point (8 atoms, 490 k-points): 13 s on 16 vCPUs (AMD EPYC).", "Together these used 14 vCPU-minutes."]}}